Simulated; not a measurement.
{"formula": "Sc8As4S3", "space_group": "C2/m", "property": "relaxed structure and formation energy", "method": {"name": "r²SCAN", "program": "dft", "known_error": "On compounds other than oxides and halides in our tests, it missed measured formation enthalpies by 0.06 eV per atom and volumes by 1.6% on average. Its competing phases and elements may have used any of our builds. Put on one zero, their energies agreed within 0.13 meV per atom in nine of ten, but about one magnetic run in fifty ended in another state."}, "notes": ["A learned potential took the relaxation's first steps, and DFT finished it. No distortion of lower symmetry was looked for, except any that an order of spins or orbitals brings, so the crystal may be unstable against one.", "The hull is built from a list of measured and predicted phases of these elements, in the same method. Most of those were relaxed by a learned potential and then loosely by DFT, which in a few left the potential's cell as it was.", "In our tests the cohesive energies of 22 transition metals missed by 0.4 eV per atom on average, and a compound carries its elements' errors in proportion.", "The states at the Fermi level are averaged over about 0.1 eV.", "A label such as Sc1 counts that element's sites, in the structure's order.", "The formation energy is relative to hcp Sc (ferromagnetic in r²SCAN, unlike the real metal; the moments lower that metal by about 40 meV per Sc atom), black As (not its usual form) and orthorhombic S₈.", "Our list of phases has no other structure of this formula, so none was compared."], "structure": {"cell": {"a": 10.638, "b": 10.65, "c": 7.512, "beta": 134.74}, "sites": [["Sc", "4g", 0, 0.2493, 0], ["Sc", "4h", 0, 0.25, 0.5], ["Sc", "4i", 0.2456, 0, 0.4945], ["Sc", "4i", 0.2488, 0, 0.9966], ["As", "2a", 0, 0, 0], ["As", "2d", 0, 0.5, 0.5], ["As", "4e", 0.25, 0.25, 0], ["S", "2c", 0, 0, 0.5], ["S", "4f", 0.25, 0.25, 0.5]], "relaxed_in": "r²SCAN", "before_relaxation": {"source": "a calculated one from the Alexandria database", "space_group": "C2/m", "cell": {"a": 10.665, "b": 10.678, "c": 7.524, "beta": 134.78}, "sites": [["Sc", "4g", 0, 0.2495, 0], ["Sc", "4h", 0, 0.2493, 0.5], ["Sc", "4i", 0.2464, 0, 0.4969], ["Sc", "4i", 0.2483, 0, 0.9954], ["As", "2a", 0, 0, 0], ["As", "2d", 0, 0.5, 0.5], ["As", "4e", 0.25, 0.25, 0], ["S", "2c", 0, 0, 0.5], ["S", "4f", 0.25, 0.25, 0.5]]}}, "values": {"formation_energy_eV_per_atom": -1.687, "energy_above_hull_meV_per_atom": 39, "cohesive_energy_eV_per_atom": 5.19, "band_gap_eV": 0.0, "states_at_fermi_level_per_eV_per_atom": 0.47, "unenhanced_sommerfeld_coefficient_mJ_per_K2_per_mol_of_atoms": 1.1, "density_g_per_cm3": 4.15, "volume_Å3_per_atom": 20.15, "magnetic_order": "none", "dimensions_of_bonding": 3, "is_polar": false, "nearest_neighbours_Å": {"Sc–As": 2.64, "Sc–S": 2.64}, "neighbours": {"Sc1": "3 As at 2.66 Å and 2 S at 2.67 Å [ScAs₃S₂ square pyramid]", "Sc2": "3 S at 2.66 Å and 3 As (1 at 2.66 and 2 at 2.67 Å) [ScS₃As₃ octahedron]", "Sc3": "2 As at 2.64 and 2.68 Å and 3 S (1 at 2.64 and 2 at 2.66 Å) [ScAs₂S₃ square pyramid]", "Sc4": "1 S at 2.65 Å and 4 As (3 at 2.66 and 1 at 2.69 Å) [ScSAs₄ square pyramid]", "As1, As2 and As3": "6 Sc at 2.64 to 2.69 Å", "S1 and S2": "6 Sc at 2.64 to 2.67 Å"}, "shortest_distances_of_other_pairs_Å": {"Sc–Sc": 3.74}, "lowest_mixture_of_other_formulas": [{"formula": "Sc3As2S", "space_group": "Immm", "share_of_atoms": 0.4, "formation_energy_eV_per_atom": -1.797, "structure_is_from": "OQMD"}, {"formula": "Sc3As2", "space_group": "Pnma", "share_of_atoms": 0.333, "formation_energy_eV_per_atom": -1.324, "structure_is_from": "the Materials Project"}, {"formula": "ScS", "space_group": "P6_3/mmc", "share_of_atoms": 0.267, "formation_energy_eV_per_atom": -2.123, "structure_is_by_analogy": true}], "energy_above_that_mixture_meV_per_atom": 39}, "notes_on_the_results": {"notes": ["Through its 2 to 4 As and 1 to 3 S, each Sc shares edges with 8 to 12 Sc, and corners with 6 to 9 Sc (Sc–As/S–Sc 90 to 180°).", "No lower state came from starting with parallel or opposed spins. The first, coarse run had moments, which died in the relaxation."]}, "run_times": {"relaxation_and_ground_state": ["The learned potential PET-MAD, first guess at the structure, which DFT may not use (15 atoms): 10 s on 4 vCPUs (Intel Xeon).", "r²SCAN single point, 2 runs (15 atoms): 17 s (5×5×5 k-mesh, light settings) and 21 s (3×3×3 k-mesh, spin-polarised) on 4 vCPUs (AMD EPYC).", "r²SCAN single point, 10 runs: from 8 s (15 atoms, 128 k-points, light settings) to 38 s (15 atoms, 5×5×5 k-mesh, spin-polarised, light settings) on 16 vCPUs (AMD EPYC), summing to 3.0 min.", "r²SCAN relaxation, 2 runs (15 atoms, 5×5×5 k-mesh, spin-polarised, 4 steps): 25 to 36 s each on 16 vCPUs (AMD EPYC).", "r²SCAN single point with band energies (15 atoms, 144 k-points, bands at 239 k-points): 29 s on 16 vCPUs (AMD EPYC).", "Together these used 76 vCPU-minutes."]}}